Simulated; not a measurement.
{"formula": "ZrAl2", "space_group": "P6_3/mmc", "property": "optical response and colour of a metal", "method": {"name": "r²SCAN", "program": "dft", "known_error": "In our tests on 21 metals, its reflectance near 633 nm missed the measured one by 4 percentage points in the median, but by 19 to 28 in copper, TiN and AuAl₂, and in an earlier test by 38 in VN."}, "notes": ["The spectrum is that of independent particles, without local fields or spin–orbit coupling. The free electrons' damping isn't calculated, but taken as 0.1 eV. The transitions between bands are smeared by 0.1 eV, and their lifetimes, which would smooth peaks and dips, are left out.", "A reflectance is a flat surface's at normal incidence, and the colour is that of its mirror reflection in daylight. They and ε are means over polarisations. The film is free-standing and has that mean ε, and the sunlight is AM1.5G. The sphere is far smaller than the wavelength, and a value for a range is a mean over photon energy.", "The lowest plasmon is taken as the first energy at which ε₁ rises through zero with an ε₂ under 2, or under 5 if that zero is sharp. The strongest peak of energy loss can lie far higher. Over 8 eV ε₁ often grazes zero, so the plasmon can be many eV wide, and another zero could have counted. Its energy hasn't been tested against measurement."], "caution": "The crystal's structure or ground state is in some doubt; see the notes after the results.", "structure": {"cell": {"a": 5.282, "c": 8.729}, "sites": [["Zr", "4f", "1/3", "2/3", 0.0646], ["Al", "2a", 0, 0, 0], ["Al", "6h", 0.8292, 0.6584, 0.25]], "relaxed_in": "r²SCAN", "starting_structure": "a calculated one from the Materials Project"}, "values": {"unscreened_plasma_energy_of_free_electrons_eV": 2.26, "least_unscreened_plasma_energy_over_polarisations_eV": 2.12, "polarisation_of_plasmon_and_onset": "along c", "lowest_plasmon_eV": 16.62, "interband_onset_eV": null, "reflectance_percent": {"450 nm": 54, "550 nm": 54, "633 nm": 54, "650 nm": 55}, "permittivity_at_633_nm": {"ε1": 4.7, "ε2": 24}, "interband_ε2": {"0.5 eV": 57, "0.75 eV": 43, "1 eV": 40, "1.25 eV": 41, "1.5 eV": 29, "2 eV": 24, "3 eV": 19, "5 eV": 12}, "colour_CIELAB": {"L*": 78, "a*": 0, "b*": 0, "C*": 1}, "sunlight_absorbed_by_an_opaque_piece_percent": 43, "daylight_through_a_10_nm_film_percent": 18, "width_of_hyperbolic_range_eV": 0.0, "absorption_of_a_small_sphere_in_water_um2_per_um3": {"400 to 700 nm": 11, "700 to 1350 nm": 4.0}, "mean_interband_ε2_from_800_to_2500_nm": 40}, "ground_state": {"method": "r²SCAN", "program": "dft", "energy_above_hull_meV_per_atom": 0, "magnetic_order": "none"}, "notes_on_the_results": {"notes": ["The free electrons' plasma energy is 2.26 eV (2.1 across c and 2.5 along c). The plasmon is given for light polarised along c, where the crystal conducts best. That polarisation's ε₁ first rises through zero at 0.59 eV, but with an ε₂ of 51 that is too damped to count as a plasmon. The lowest zero that is sharp, or has little loss, is the plasmon at 16.62 eV.", "For light polarised along c, the ε₂ of the transitions between bands is already over 1 at 0.3 eV, the lowest energy that is looked at, so no onset is given. A clear window, in which it stays under 1 just above the plasmon, is looked for only where the plasmon lies under 5 eV.", "The absorption of a small sphere of it in water has no strong, clear peak between 0.5 and 5 eV, but rises to 45 μm² per μm³ by 5 eV. The sphere's plasmon needs ε₁ near −3.5 and a small ε₂.", "From 1.34 eV to 1.82 eV, ε₁ is negative for one polarisation and positive for another, and that is the widest of several such stretches. But to count as hyperbolic it has to be larger in size than ε₂ in both, and no such range is 0.05 eV wide. Within that stretch it comes nearest at 1.48 eV, where ε is 7.5 + 28i across c and −4.6 + 33i along c.", "The remaining notes are on the crystal's structure and ground state.", "Learned potentials relaxed some other structures of this formula and put them higher, and DFT didn't calculate them, so one may still be lower."]}, "run_times": {"this_property": ["r²SCAN single point with independent-particle optics (12 atoms, 320 k-points, 83 empty bands): 18 min on 4 vCPUs (AMD EPYC)."]}}